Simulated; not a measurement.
{"fragment": "CH3OH", "formula": "CH4O", "covered_by": "acac*, 5 in the cell, or 3.1 a nm²", "abbreviations": {"acac": "acetylacetonate, C5H7O2"}, "face": "Ir(111)", "about": "Part of a network of reactions for the thermal atomic layer deposition of Ir on itself. The slab was cut from the crystal at rev-vdW-DF2's lattice (a = 3.859 Å), and is 11.1 Å thick, with its lowest 67% of atoms held. In rev-vdW-DF2's tests of this slab with Cl, CO and an adatom, a finer k-mesh than the energies' moved an energy of adsorption by up to 0.02 eV (1.0%), a wider cell (where the site was the same) by 0.05 eV (2.3%), and more held layers by 0.06 eV (2.9%), where the percentages are of those energies' mean size.", "method": "Plane-wave PAW DFT in our DFT code. rev-vdW-DF2 made the structures and vibrations, from starts that learned potentials proposed, and r²SCAN+rVV10, optB88-vdW and RPBE are single points on those structures. optB88-vdW is close kin to rev-vdW-DF2, so their agreement shows little. RPBE has no dispersion, so it binds large fragments too weakly, to the slab and to each other. A star marks what is adsorbed. Energies are electronic, with no zero-point energy unless they say so. PET-MAD ran with D3 dispersion. The slab is Ir150, with its lowest 100 atoms held, in a cell of 1.61 nm² by 30 Å, with a dipole correction. Its k-mesh is 2×2 shifted for structures and 3×3 shifted for energies, which are extrapolated from a Gaussian smearing of 0.2 eV. Each energy had a search for lower electronic states. rev-vdW-DF2's also tested for a magnet, and the other methods have spin only where it found one. In a bond or a structure the slab's atoms are marked (s) and the layer's (l), and z is from the slab's highest atom under the layer alone. Atoms count as bonded within 1.22 times the sum of their covalent radii plus 0.1 Å, and hollows of different stacking aren't told apart. Wavenumbers are with the slab held still, so by the reduced mass the stretch of a bond to one of its atoms is too low, by up to about half where that atom is much the lighter. The layer is held still too, so the stretch of a heavy atom's bond to one of its light atoms can be several times too low. The layer's copies are spectators, and whatever the equation names is added to them. Every structure has that same count, which stay whole on the slab but are arranged anew, and its energy is taken against the layer alone, as its own search arranged it, which needn't be the lowest way. What is added can squeeze the spectators into the rest of a small cell, which can cost more than on a wide face at this coverage. Only a metal atom that is added, bare or in a complex, may bond to spectators, and not if one of its ligands is their like. Any other bond to one counts as another species, and so as another step. Whether such a layer would form, or last at a process's temperature, isn't tested here.", "the_layer_alone_in_rev-vdW-DF2": {"copies_by_their_bonds": {"C to 1 Ir; O to 1 Ir (×2)": 3, "C to 1 Ir (×2); O to 1 Ir (×2)": 2}}, "known_errors": ["Against 9 binding energies of H, O and small molecules on Ru, Rh and Ir, derived from measurements, the mean absolute error was 0.33 eV (29% of the mean size) in rev-vdW-DF2, 0.49 (43%) in r²SCAN+rVV10, 0.33 (29%) in optB88-vdW and 0.29 (25%) in RPBE. In rev-vdW-DF2, all of them were too strong. RPBE's error is mostly that of NH₃ and two alkanes, which it binds too weakly or not at all. In rev-vdW-DF2, 7 differences between them of over 0.2 eV (0.61 on average) were 25% off, and 100% had the right sign. So rev-vdW-DF2 missed our pass mark (0.2 eV and 25%, with differences under 50% off and 85% right in sign). Trends between faces are barely tested. No measured case had a halogen, a precursor or a large ligand, or was on Mo or a compound.", "That check is of clean faces. Among spectators only two values were checked, water's binding among O on Ru and CO's barrier to burning among O on Rh (with 0.44 of a layer, against the measured 0.5), and the mean absolute error was 0.18 eV (20% of the mean size) in rev-vdW-DF2, 0.33 (37%) in r²SCAN+rVV10, 0.18 (21%) in optB88-vdW and 0.27 (30%) in RPBE. These are too few for a pass.", "A lower arrangement may exist. A fragment that is no step's reactant has seldom had such a start.", "Of 161 random states and tops on covered faces, a search twice as long from another seed found one lower by over 0.1 eV for 29 (18%), by 1.12 eV at most, and only a higher one for 25. It found one for 1 of the 2 that had none.", "In 14 random cases with no spin in the narrower cells, VASP's r²SCAN+rVV10 gave the saddles' heights over their two ends within 0.008 eV of this program's on average (1.0% of their mean size), and 0.04 eV at worst."], "search": "The learned potential PET-MAD relaxed 73 starts, and then 32 changes to the lowest. Some were set aside, as a spectator broke up (1 start). Another learned potential relaxed the lowest again. DFT relaxed 4 of the proposed structures.", "reaction": "CH3OH(g) → CH3OH*", "its_energy_eV": {"covered": {"rev-vdW-DF2": -0.44, "r²SCAN+rVV10": -0.52, "optB88-vdW": -0.51, "RPBE": 0.07, "range": "0.59 eV, 153% of their mean size (0.08 eV without RPBE)", "signs": "differ, but only by RPBE's"}, "clean": {"rev-vdW-DF2": -0.71, "r²SCAN+rVV10": -0.9, "optB88-vdW": -0.73, "RPBE": -0.04}}, "rise_from_the_clean_face_eV": {"rev-vdW-DF2": 0.27, "r²SCAN+rVV10": 0.38, "optB88-vdW": 0.21, "RPBE": 0.11, "range": "0.27 eV, 111% of their mean size (0.17 eV without RPBE)", "signs": "agree"}, "in_rev-vdW-DF2": {"bonded": "it lies clear of the slab", "bonded_on_the_clean_face": "O to 1 Ir", "bonds_to_the_slab_Å": "none, and the nearest contact is 4.11 Å", "own_bonds_Å": {"C1–H2": 1.1, "C1–H3": 1.1, "C1–H4": 1.1, "C1–O5": 1.43, "O5–H6": 0.98}, "bader_charge_e": -0.02, "bader_charges_e": {"C1": 0.51, "H2": -0.01, "H3": 0.01, "H4": -0.0, "O5": -1.08, "H6": 0.56}, "work_function_eV": {"the_layer_alone": 3.24, "with_it": 3.27}, "wavenumbers_cm-1": "63 81 85 104 124 144 547 1020 1069 1138 1349 1427 1441 1459 2901 2947 3015 3529", "to_the_nearest_spectators_Å": ["H6–H(l) 2.02", "H6–O(l) 2.07", "O5–H(l) 2.91"], "structure_Å": "C1 0.00 0.00 5.80; H2 1.05 -0.33 5.86; H3 -0.49 -0.22 6.76; H4 -0.01 1.09 5.64; O5 -0.72 -0.70 4.79; H6 -0.41 -0.40 3.91; H(l) 0.37 -1.47 2.39; O(l) -0.61 0.48 2.05; H(l) -1.55 -3.45 4.36"}, "notes": ["Some of the clean face's values are from a cell of another width.", "CH3OH* is bound differently on the clean face (O to 1 Ir), so the two faces' values are of unlike states."], "run_times": ["a search for a fragment's layers with the learned potential PET-MAD (276 atoms): 7,503 s on 16 vCPUs (AMD EPYC).", "anneals by molecular dynamics, and relaxations with a learned potential, and not DFT (220 atoms): 168 s on one shared H100.", "relaxations with a learned potential, and not DFT, 2 runs (220 to 226 atoms): 3 to 5 s each on one shared H100.", "rev-vdW-DF2 relaxation of a slab in our DFT code, 9 runs (220 to 226 atoms): 433 to 1,259 s each on 16 vCPUs (AMD EPYC).", "a run of our DFT code that needed more memory (220 atoms): 724 s on 32 vCPUs (AMD EPYC).", "rev-vdW-DF2 single point on a slab in our DFT code, with a search for lower electronic states (220 atoms): 925 s on 60 vCPUs (Intel Xeon).", "a search for a fragment's poses with the learned potential PET-MAD (156 atoms): 362 s on 16 vCPUs (AMD EPYC).", "a search for a fragment's poses among spectators with the learned potential PET-MAD (226 atoms): 2,081 s on 16 vCPUs (Intel Xeon).", "rev-vdW-DF2 single point on a slab in our DFT code, with a search for lower electronic states, 2 runs (220 to 226 atoms): 1,095 to 3,268 s each on 32 vCPUs (AMD EPYC, Intel Xeon).", "r²SCAN+rVV10 single point on a slab in our DFT code, with a search for lower electronic states, 2 runs (220 to 226 atoms): 532 to 1,849 s each on 32 vCPUs (AMD EPYC, Intel Xeon).", "optB88-vdW single point on a slab in our DFT code, with a search for lower electronic states, 2 runs (220 to 226 atoms): 193 to 284 s each on 32 vCPUs (Intel Xeon).", "RPBE single point on a slab in our DFT code, with a search for lower electronic states, 2 runs (220 to 226 atoms): 128 to 275 s each on 32 vCPUs (AMD EPYC, Intel Xeon).", "rev-vdW-DF2 single point on a slab in our DFT code, with a search for lower electronic states (220 atoms): 176 s on 16 vCPUs (AMD EPYC).", "rev-vdW-DF2 force constants of an adsorbate by finite differences in our DFT code (226 atoms): 2,527 s on 16 vCPUs (AMD EPYC)."]}